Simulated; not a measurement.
{"formula": "Ti2WO6", "space_group": "C2/m", "property": "effective masses", "method": {"name": "r²SCAN+U without spin–orbit coupling or phonons, as the bare bands' conductivity masses, averaged over each edge's carriers at 300 K", "program": "The DFT code and BoltzTraP2 26.3.1", "known_error": "We have no test on magnets, whose masses depend strongly on the functional and the U."}, "notes": ["A carrier's mass is the harmonic mean over directions.", "The distance to the next band is the least at one k-point, among the states within 0.1 eV of the edge.", "A density-of-states mass is that of one band with both spins which would hold as many carriers.", "Spin–orbit coupling on its heavy atoms can change the masses markedly.", "The moments are held in their order, which a real crystal may have lost at 300 K. Another order, even of nearly the same energy, can halve or double a heavy mass.", "These masses can depend strongly on the U, and with the same U two codes differed by a quarter in one of our tests. Real carriers in such a crystal may hop as small polarons, which are left out.", "Coordinates of k are in the reciprocal axes of the conventional cell.", "The remaining notes are on the crystal's structure and ground state.", "The gap in r²SCAN+U may be too narrow, but a U on Mo or W can also open a gap in a crystal that is really a metal.", "The magnetic orders were compared without spin–orbit coupling, which is strong on W, and can change which is lowest.", "r²SCAN+U can choose the wrong magnetic order, or give one to a crystal that really has none.", "With a U, an order of the d orbitals can distort a crystal far more than it really does."], "caution": "Some of these results are doubtful; see the notes after them.", "structure": {"cell": {"a": 5.029, "b": 8.639, "c": 4.423, "beta": 90.74}, "sites": [["Ti", "4g", 0, 0.3354, 0], ["W", "2c", 0, 0, 0.5], ["O", "4i", 0.3442, 0, 0.2352], ["O", "8j", 0.166, 0.1675, 0.7626]], "relaxed_in": "r²SCAN+U (U = 1.4 eV on Ti and 3 eV on W)", "starting_structure": "a calculated one from the Alexandria database"}, "values": {"electron_mass_mₑ": 1.3, "electron_masses_by_direction_mₑ": {"along b": 0.97, "at 17° from the normal to the ab plane": 1.3, "at 17° from a": 2.2}, "electron_density_of_states_mass_mₑ": 0.87, "effective_density_of_conduction_states_at_300_K_per_cm3": 2e+19, "conduction_bottom_at": "zone-boundary point k = (0, 1, 0)", "distance_to_the_next_conduction_band_of_its_spin_eV": 0.78, "distance_to_the_conduction_bottom_of_the_other_spin_eV": 0.45, "hole_mass_mₑ": 0.82, "hole_masses_by_direction_mₑ": {"at 32° from the normal to the bc plane": 0.54, "along b": 1.1, "at 32° from c": 1.2}, "hole_density_of_states_mass_mₑ": 0.54, "effective_density_of_valence_states_at_300_K_per_cm3": 9.9e+18, "valence_top_at": "zone-boundary point k = (0, 1, 0)", "distance_to_the_next_valence_band_of_its_spin_eV": 0.8, "distance_to_the_valence_top_of_the_other_spin_eV": 2.22}, "ground_state": {"method": "r²SCAN+U", "program": "dft", "energy_above_hull_meV_per_atom": 56, "magnetic_order": "ferromagnetic"}, "notes_on_the_results": {"notes": ["The real crystal may be a metal, without these band edges.", "The remaining notes are on the crystal's structure and ground state.", "The crystal's structure is within 0.1 Å of space group P-31m.", "The crystal's relaxation began in space group P-31m with 9 atoms in the primitive cell, and didn't keep that symmetry.", "One compound that might be among its lowest competing phases, W₈O₂₁ (from the Materials Project, space group Pbam, with 116 atoms in its primitive cell), went uncalculated, so the energy above the hull may be too low.", "The gap depends on the magnetic order: on the k-points of the final runs in r²SCAN+U, an order with opposed spins at +1.7 meV per W has a gap about 0.5 eV wider than the given order's."]}, "run_times": {"this_property": ["r²SCAN+U single point with band energies, 5 runs (9 atoms, 448 k-points, spin-polarised): from 12 s (bands at 262 k-points) to 26 s (bands at 278 k-points) on 16 vCPUs, summing to 92 s.", "BoltzTraP2, band interpolation and Boltzmann transport (9 atoms, 4 bands, 798 irreducible k-points): 19 s on 4 vCPUs (AMD EPYC).", "Together these used 26 vCPU-minutes."]}}